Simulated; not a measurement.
{"formula": "CdZnSe2", "space_group": "R3m", "property": "point defect", "of": {"defect": "Co on Zn's site"}, "method": {"name": "r²SCAN+rVV10 supercell at one k-point, searched from several starting structures in PBEsol, corrected for its size, and set against HSE06's band edges", "program": "VASP 6.6.1, with our DFT code for the band edges and the permittivity, and pydefect 0.10.1 for the correction", "known_error": "Twenty-nine levels of Ti to Cu, nearly all in tetrahedral semiconductors, were 0.2 eV from measured ones on average, but both in gaps of over 3.5 eV were 0.8 too high; formation energies were 0.5 eV off for Schottky and Frenkel pairs, nearly all in halides, and a like calculation of neutral oxygen vacancies was 0.8 eV off."}, "notes": ["Charges from +3 to −1 were calculated, in a supercell of 48 atoms whose images lie 11.0 Å apart. There, at one mean-value k-point, away from Γ, VASP relaxed 25 defect structures with PBEsol, and then, with r²SCAN+rVV10, the best at each charge that the defect held. A relaxation stops, often at its first step in the second functional, once it is predicted to gain under 4 meV more in the first or 8 meV in the second, and that gain is counted. One that runs out of steps may have up to 50 meV left. The size correction (after Kumagai and Oba) uses a static permittivity of 9.6 to 10.0 by axis.", "Where Co has a partly filled d or f shell, its levels are less sure, since r²SCAN misplaces such a shell.", "Only the nearest neighbours are listed, so longer bonds may be left out.", "The remaining notes are on the crystal's structure and ground state.", "The gap in r²SCAN+rVV10 is typically 20 to 30% too narrow, by our tests."], "caution": "Some of these results are doubtful; see the notes after them.", "values": {"host_band_gap_eV": 1.73, "stable_charges": [0], "transition_levels": [], "formation_energy_with_fermi_level_at_valence_band_top_eV": {"0": 0.13, "-1": 1.98}, "formation_energy_with_fermi_level_in_mid_gap_eV": 0.13, "growth_for_these_energies": {"favours_the_defect": "most", "chemical_potentials_from_elements_at_0_K_eV": {"Co": 0.0, "Zn": -1.05}, "in_equilibrium_with": ["the phases into which the crystal would decompose, in its place", "elemental Co", "solid ZnSe from the Materials Project", "solid Co₃Se₄ from the Materials Project"]}, "unpaired_electrons": {"0": 3}}, "structure": {"cell": {"a": 4.135, "c": 20.51}, "sites": [["Cd", "3a", 0, 0, 0], ["Zn", "3a", 0, 0, 0.4974], ["Se", "3a", 0, 0, 0.1282], ["Se", "3a", 0, 0, 0.6161]], "relaxed_in": "r²SCAN+rVV10", "starting_structure": "a calculated one from the Materials Project"}, "ground_state": {"method": "r²SCAN+rVV10", "program": "our DFT code", "energy_above_hull_meV_per_atom": 27, "magnetic_order": "none"}, "notes_on_the_results": {"notes": ["Aligned by the mean electrostatic potential, HSE06's valence-band top lies 0.29 eV below r²SCAN+rVV10's, and its conduction-band bottom 0.27 eV above r²SCAN+rVV10's, whose gap is 1.17 eV with the supercell's settings. Unless it is said below, a deep level stays put while those edges move, so its depth changes by that edge's shift.", "The defect is neutral at every Fermi level, with no level in the gap. No negative state was found to be stable in the gap (though the crossing (0/−1) lies only 0.12 eV inside the conduction band).", "At a charge of 0, with three unpaired electrons and 90% of the atoms' spin on one Co, it has 4 Se at 2.39 to 2.47 Å, where Zn had 4 Se at 2.43 to 2.50 Å.", "These energies put the crystal 27 meV per atom above its competing phases of other formulas, which is within the functional's error, so it is taken as level with them, which narrows the chemical potentials' range or fixes them.", "With the Fermi level at the valence-band top, the formation energy is 1.94 eV at a charge of +3. By these runs that charge is never stable, and in a larger cell the defect may not keep it.", "The remaining notes are on the crystal's structure and ground state.", "Another structure of this formula, one built by analogy in space group I-42d, lies 23 meV per atom below the crystal."]}, "run_times": {"this_property": ["Our DFT code, r²SCAN single point, 2 runs (4 atoms): 5 s (108 k-points) and 7 s (392 k-points) on 4 vCPUs (AMD EPYC).", "Our DFT code, r²SCAN single point with band energies, 2 runs (4 atoms, 108 k-points): 4 s (bands at 3 k-points) and 7 s (bands at 68 k-points) on 4 vCPUs (AMD EPYC).", "Our DFT code, HSE06 single point (4 atoms, 196 k-points): 29 s on 16 vCPUs (Intel Xeon).", "Our DFT code, r²SCAN single point with band energies (4 atoms, 196 k-points, bands at 4 k-points): 8 s on 4 vCPUs (Intel Xeon).", "Our DFT code, r²SCAN DFPT Γ-point phonons, permittivity and Born charges with their ground state (4 atoms, 256 k-points, 864-point k-mesh for the density and further k-points of its own for the field's response): 17 s on 16 vCPUs (AMD EPYC).", "pydefect, finite-size charge corrections, 27 runs: 2 to 3 s each on 4 vCPUs (AMD EPYC), summing to 61 s.", "Its runs, timed or not, include those on the perfect crystal, and any on an element, but not those behind its hull of competing phases."]}}